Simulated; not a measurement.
{"series": "Exchange of hydroxide, oxide or water for C₃H₄O₄, to give Mo(VI) with 1 × malonate, at a net charge of q", "what_changes": "the net charge q, by protons", "about": "These values are gathered from the members' own records, and the series may have further members that aren't given here. A pair of members is compared in the methods that have both. The methods disagree on it if two put it in opposite orders, each by more than any stated margin, and it's otherwise too close to tell if one is within that margin. Signs are counted likewise. A percentage is null where the mean size is within the margin. Agreement between methods doesn't show that they're right.", "quantities": [{"quantity": "log₁₀ K of exchange, with 12 outer waters", "methods_and_checks": ["Single points in def2-TZVPD and SMD water, with any CCSD(T) in a local approximation (DLPNO) and near its basis limit, on B3LYP-D4's structures and vibrations of the lowest forms that a learned potential proposed, at 25 °C. Any CCSD(T) has ωB97M-V's outer waters. All methods share their arrangements, which scatter by about 6 kJ/mol a solute, so small differences between members may be chance. We found too few measured constants of this sort to check it. As a rough guide, this is the check of our binding constants. Against 553 binding constants that were measured, or follow from measured constants, ωB97M-V's values with 12 outer waters were 2.5 powers of ten off on average (50% of their mean size), with a mean error of +1.8.", "The local approximation can err more for a metal's oxo ions than for other species. On seven such reactions it was within 0.04 eV of canonical CCSD(T) for four, and off by 1.0, 2.2 and 2.3 powers of ten for the rest, the last being for HMnO₄'s pKa with no outer waters, which it puts at −2.0 against the canonical −4.3 (about 50% off)."], "members": [{"member": "q = 0", "note": "[MoO₂(OH)₂(H₂O)] + C₃H₄O₄ ⇌ [MoO₂(C₃H₃O₄)(OH)(H₂O)] + H₂O.", "ωB97M-V": 3.1, "PBE0-D3(BJ)": 1.6, "r²SCAN-D4": 2.5}, {"member": "q = −1", "note": "[MoO₃(OH)]⁻ + C₃H₄O₄ ⇌ [MoO₂(C₃H₂O₄)(OH)(H₂O)]⁻.", "ωB97M-V": 2.7, "PBE0-D3(BJ)": -2.4, "r²SCAN-D4": -0.2, "CCSD(T)": 2.6}, {"member": "q = −2", "note": "[MoO₄]²⁻ + C₃H₄O₄ ⇌ [MoO₃(C₃H₂O₄)(H₂O)]²⁻.", "ωB97M-V": 6.0, "PBE0-D3(BJ)": 2.1, "r²SCAN-D4": 4.1, "CCSD(T)": 7.4}]}, {"quantity": "log₁₀ K of exchange, with no outer waters", "methods_and_checks": ["Single points in def2-TZVPD and SMD water, with any CCSD(T) in a local approximation (DLPNO) and near its basis limit, on B3LYP-D4's structures and vibrations of the lowest forms that a learned potential proposed, at 25 °C. Each species' form was chosen by ωB97M-V, allowing for outer waters, and so needn't be its lowest without them, or in another method. We found too few measured constants of this sort to check it. As a rough guide, this is the check of our binding constants. Against 553 binding constants that were measured, or follow from measured constants, ωB97M-V's values with no outer waters were 9.3 powers of ten off on average (185% of their mean size), with a mean error of +9.3.", "The local approximation can err more for a metal's oxo ions than for other species. On seven such reactions it was within 0.04 eV of canonical CCSD(T) for four, and off by 1.0, 2.2 and 2.3 powers of ten for the rest, the last being for HMnO₄'s pKa with no outer waters, which it puts at −2.0 against the canonical −4.3 (about 50% off)."], "members": [{"member": "q = 0", "note": "[MoO₂(OH)₂(H₂O)] + C₃H₄O₄ ⇌ [MoO₂(C₃H₃O₄)(OH)(H₂O)] + H₂O.", "ωB97M-V": 0.1, "PBE0-D3(BJ)": -0.7, "r²SCAN-D4": 0.2, "LC-ωPBE-D3(BJ)": 0.0}, {"member": "q = −1", "note": "[MoO₃(OH)]⁻ + C₃H₄O₄ ⇌ [MoO₂(C₃H₂O₄)(OH)(H₂O)]⁻.", "ωB97M-V": 1.0, "PBE0-D3(BJ)": -0.2, "r²SCAN-D4": 1.8, "LC-ωPBE-D3(BJ)": 1.1, "CCSD(T)": 0.9}, {"member": "q = −2", "note": "[MoO₄]²⁻ + C₃H₄O₄ ⇌ [MoO₃(C₃H₂O₄)(H₂O)]²⁻.", "ωB97M-V": 4.9, "PBE0-D3(BJ)": 3.6, "r²SCAN-D4": 5.6, "LC-ωPBE-D3(BJ)": 4.7, "CCSD(T)": 6.3}]}, {"quantity": "the product's shortest bond from the centre to that ligand, in Å", "methods_and_checks": ["B3LYP-D4 in C-PCM water, with no outer waters. Each species' form was chosen by ωB97M-V, allowing for outer waters, and so needn't be its lowest without them, or in another method."], "members": [{"member": "q = 0", "note": "In [MoO₂(C₃H₃O₄)(OH)(H₂O)].", "B3LYP-D4": 2.141}, {"member": "q = −1", "note": "In [MoO₂(C₃H₂O₄)(OH)(H₂O)]⁻.", "B3LYP-D4": 2.035}, {"member": "q = −2", "note": "In [MoO₃(C₃H₂O₄)(H₂O)]²⁻.", "B3LYP-D4": 2.198}]}]}